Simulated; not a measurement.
{"formula": "Ba2(OH)2ICl", "space_group": "P3m1", "property": "orbital make-up of the electronic states", "method": {"name": "r²SCAN, with Löwdin's projections of the states", "program": "our DFT code", "known_error": "In our tests on 61 crystals, our DFT code and VASP agreed within 0.05 eV on a centre and 1 point on a share nine times in ten, but another choice of orbitals often changes a share by 10 to 60% of itself, and typically moves a centre by 0.1 eV, or by 0.3 for an early metal's d and 0.7 for a metal's p."}, "notes": ["Our DFT code projects the states on free atoms' orbitals, made orthogonal by Löwdin's method, and our own script averages over energy, so counts and shares are approximate.", "A shell's centre is the mean energy of the middle 80% of its filled states, over all its element's atoms, and its marks are the means around their 10% and 90% points. Its count includes its share of the bonds, so a formally empty shell has one too.", "What a shell has below the lowest energy that is counted, as in the 2s bands of N, O and F, is left out, so its count can be short.", "Energies are from the valence-band top, and states are counted down to −12 eV, or −17 for Ba 5p. A shell may have gaps between its marks, so its centre is a mean and needn't be a level. Weight in a distant band can pull a mark far out, and the centre too.", "The shares of the highest filled and the lowest empty state are means over any states that are degenerate with them. Those within 0.3 eV can differ, since a flatter band nearby can outweigh that state.", "The empty d shell of Ba is projected on for the shares, and not for the counts.", "The d shell of Ba is wide enough to take in part of the neighbours' states, so its weight in the filled states can be too high.", "These states are calculated without spin–orbit coupling, which would split Ba 5p and I 5p.", "The remaining notes are on the crystal's structure and ground state.", "The gap in r²SCAN is typically 20 to 30% too narrow, by our tests.", "With spin–orbit coupling a gap in r²SCAN is usually too narrow, so it needn't be nearer the real one than the gap without."], "caution": "Some of these results are doubtful; see the notes after them.", "values": {"filled_shells": {"Ba 5p": {"electrons_per_atom": 5.9, "centre_eV": -11.12, "lower_mark_eV": -11.5, "upper_mark_eV": -10.6}, "O 2p": {"electrons_per_atom": 5.3, "centre_eV": -2.34, "lower_mark_eV": -5.0, "upper_mark_eV": -1.1}, "H 1s": {"electrons_per_atom": 0.3, "centre_eV": -4.97, "lower_mark_eV": -5.4, "upper_mark_eV": -4.8}, "I 5p": {"electrons_per_atom": 5.7, "centre_eV": -0.92, "lower_mark_eV": -1.6, "upper_mark_eV": -0.3}, "Cl 3p": {"electrons_per_atom": 5.8, "centre_eV": -2.33, "lower_mark_eV": -2.5, "upper_mark_eV": -1.8}}, "shares_within_0.3_eV_of_the_valence_band_top_percent": {"I 5p": 92, "O 2p": 4, "Ba 5d": 3, "the rest": 1}, "shares_within_0.3_eV_of_the_conduction_band_bottom_percent": {"Ba 5d": 18, "H 1s": 5, "O 2p": 1, "I 5p": 1, "Cl 3p": 1, "the rest": 74}, "shares_of_the_highest_filled_state_percent": {"I 5p": 94, "O 2p": 4, "Ba 5d": 2, "the rest": 1}, "shares_of_the_lowest_empty_state_percent": {"Ba 5d": 12, "H 1s": 5, "O 2p": 1, "the rest": 82}}, "structure": {"cell": {"a": 4.493, "c": 11.108}, "sites": [["Ba", "1a", 0, 0, 0], ["Ba", "1b", "1/3", "2/3", 0.4606], ["O", "1c", "2/3", "1/3", 0.4026], ["O", "1c", "2/3", "1/3", 0.9416], ["H", "1c", "2/3", "1/3", 0.3156], ["H", "1c", "2/3", "1/3", 0.8544], ["I", "1a", 0, 0, 0.6792], ["Cl", "1b", "1/3", "2/3", 0.174]], "relaxed_in": "r²SCAN", "starting_structure": "a calculated one from the Open Quantum Materials Database"}, "ground_state": {"method": "r²SCAN", "program": "our DFT code", "energy_above_hull_meV_per_atom": 25, "magnetic_order": "none"}, "notes_on_the_results": {"notes": ["The highest energy at which Ba 5p holds most of the states is −10.91 eV, and the next band begins 0.25 eV above that.", "The rest of the states lies in shells that aren't named, such as most elements' outer s, or in no orbital, as between the atoms. At the conduction-band bottom it is so large that the named shells are a poor description. Most metals' empty p shells aren't projected on, so their neighbours' counts and shares take in part of that weight."]}, "run_times": {"this_property": ["Our DFT code, r²SCAN single point with density of states, 2 runs (8 atoms, 147 k-points, 980-point k-mesh for the density of states): 10 to 15 s each on 16 vCPUs.", "Of these, the runs added for the analysis of the shells (methods run: r²SCAN) used 4.0 vCPU-minutes.", "Of these, the runs added for the analysis of the band edges (methods run: r²SCAN) used 2.7 vCPU-minutes.", "A calculation may also rest on runs that weren't added for it."]}}